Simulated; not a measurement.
{"formula": "Mg3PtSn", "space_group": "C2/m", "property": "electric field gradients and quadrupole couplings", "method": {"name": "r²SCAN", "program": "dft", "known_error": "These runs use's own PAW data, which differ from the ground state's."}, "notes": ["The gradients are for atoms at rest. Vzz is the tensor's principal value of largest size. A coupling is the size of eQVzz/h, for the isotope's tabulated quadrupole moment Q (Stone, IAEA, INDC(NDS)-0833, 2021). A site's number counts its element's sites in the structure's order.", "Spin–orbit coupling is left out, which can move the gradients at and beside Pt and Sn. In our tests it moved some heavy elements' by next to nothing, and Bi's in Bi₂Se₃ by over half.", "We haven't compared a gradient at Pt with measurement, so the known error doesn't cover it."], "caution": "Some of these results are doubtful; see the notes after them.", "values": {"sites": {"Mg1": {"Vzz_1e21_V_per_m2": 1.41, "asymmetry": 0.01, "isotope": "25Mg", "quadrupole_coupling_size_MHz": 6.76, "highest_NQR_line_MHz": 2.03}, "Mg2": {"Vzz_1e21_V_per_m2": -1.56, "asymmetry": 0.41, "isotope": "25Mg", "quadrupole_coupling_size_MHz": 7.52, "highest_NQR_line_MHz": 2.19}, "Mg3": {"Vzz_1e21_V_per_m2": 2.12, "asymmetry": 0.48, "isotope": "25Mg", "quadrupole_coupling_size_MHz": 10.2, "highest_NQR_line_MHz": 2.93}, "Pt": {"Vzz_1e21_V_per_m2": 9.62, "asymmetry": 0.29, "Vzz_axis": "along a"}, "Sn": {"Vzz_1e21_V_per_m2": -6.5, "asymmetry": 0.88}}}, "structure": {"cell": {"a": 10.339, "b": 4.492, "c": 8.946, "beta": 90.99}, "sites": [["Mg", "4i", 0.1042, 0, 0.1363], ["Mg", "4i", 0.1167, 0, 0.6112], ["Mg", "4i", 0.3921, 0, 0.1342], ["Pt", "4i", 0.2414, 0, 0.8808], ["Sn", "4i", 0.3983, 0, 0.631]], "relaxed_in": "r²SCAN", "starting_structure": "a calculated one from the Alexandria database"}, "ground_state": {"method": "r²SCAN", "program": "dft", "energy_above_hull_meV_per_atom": 81, "magnetic_order": "none"}, "notes_on_the_results": {"notes": ["By Löwdin's projections in the DFT code, Pt's d orbitals hold 9.46 electrons, and dxy + dx²−y² − (dxz + dyz)/2 − dz² is −0.01, with z along the axis of Vzz. These counts move charge from anions to cations, so they compare only between sites with like neighbours, and to about 0.03 electron. A positive imbalance makes Vzz more positive, but uneven p orbitals, which aren't counted, often outweigh it.", "The gradient at Pt is what is left of large parts that cancel.", "At Mg1, Mg2, Mg3 and Sn, a coarser mesh of k-points may change the gradient by up to a quarter, or by 0.04 × 10²¹ V/m² where it is small.", "Where the asymmetry is near 1, Vzz's sign and axis say little."]}, "run_times": {"this_property": ["r²SCAN single point with electric field gradients (10 atoms, 1,920 k-points): 77 s on 16 vCPUs (Intel Xeon).", "r²SCAN single point with electric field gradients on a coarser k-mesh as a check (10 atoms, 980 k-points): 2.4 min on 4 vCPUs (Intel Xeon).", "r²SCAN single point (10 atoms, 432 k-points): 14 s on 16 vCPUs (AMD EPYC).", "Together these used 34 vCPU-minutes."]}}